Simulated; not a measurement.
{"formula": "Rb4SnGeSe6", "space_group": "P1", "property": "spin–orbit splittings at the band edges", "method": {"name": "r²SCAN with spin–orbit coupling", "program": "dft", "known_error": "In our tests on 11 semiconductors with no atom heavier than tellurium, r²SCAN's split-off energies were typically 5% under the measured ones (in Carrier and Wei, arXiv:cond-mat/0403409), while its gaps are usually too narrow, and its spin splittings have had only one test against measurement (Sakano et al., arXiv:1205.3005)."}, "notes": ["The bands, and so the gap, were made self-consistent with spin–orbit coupling, with no atom moved.", "Coordinates of k are in the reciprocal axes of the conventional cell.", "The remaining notes are on the crystal's structure and ground state.", "The gap in r²SCAN+rVV10 is typically 20 to 30% too narrow, by our tests."], "structure": {"cell": {"a": 7.112, "b": 7.728, "c": 8.898, "alpha": 73.6, "beta": 70.81, "gamma": 65.87}, "sites": [["Rb", "1a", 0, 0, 0], ["Rb", "1a", 0.1789, 0.3972, 0.2557], ["Rb", "1a", 0.4342, 0.745, 0.4446], ["Rb", "1a", 0.7364, 0.6592, 0.8147], ["Sn", "1a", 0.7192, 0.1441, 0.4416], ["Ge", "1a", 0.4486, 0.2613, 0.819], ["Se", "1a", 0.25, 0.5758, 0.8504], ["Se", "1a", 0.3448, 0.1653, 0.6249], ["Se", "1a", 0.4667, 0.0232, 0.0443], ["Se", "1a", 0.7047, 0.398, 0.1997], ["Se", "1a", 0.803, 0.2496, 0.6587], ["Se", "1a", 0.9297, 0.8066, 0.4078]], "relaxed_in": "r²SCAN+rVV10", "starting_structure": "a calculated one from the Open Quantum Materials Database"}, "values": {"r²SCAN_gap_without_the_coupling_eV": 2.16, "r²SCAN_gap_with_the_coupling_eV": 2.13, "valence_top_at": "near k = (0, 0.38, 0.33)", "conduction_bottom_at": "zone-boundary point k = (0, 0.5, 0)", "valence_spin_splitting_meV": 7, "conduction_spin_splitting_meV": 0, "conduction_spin_splitting_coefficient_α_eV_Å": "under 0.05"}, "ground_state": {"method": "r²SCAN+rVV10", "program": "dft", "energy_above_hull_meV_per_atom": 2, "magnetic_order": "none"}, "notes_on_the_results": {"notes": ["Without the coupling, neither edge is a threefold level that lies clear of the other bands, so no split-off energy is given.", "Spins at the valence edge: the band's two branches lie 7.3 meV apart. The edge lies 0.155 Å⁻¹ from the zone-boundary point k = (0, 0.5, 0.5), where time reversal makes them meet, and 8.2 meV higher than the band there. That is more than the splitting, so the edge has been moved by something else, and no linear coefficient describes it. Close to that point the band's branches part by 2αk, with α of 0.07 eV Å roughly along [2 1 −2], under 0.05 roughly along [3 −2 1], and next to nothing at right angles to both, which doesn't count as the edge's.", "Spins at the conduction edge: the band's two branches lie within 1 meV of each other. Near the zone-boundary point k = (0, 0.5, 0) they have no splitting that is linear in k, or one with a coefficient under 0.05 eV Å. The fit gives about 0.017, which is too small to be resolved here."]}, "run_times": {"this_property": ["r²SCAN single point (12 atoms, 36 k-points): 28 s on 4 vCPUs (Intel Xeon).", "r²SCAN single point (12 atoms, 120 k-points): 11 s on 16 vCPUs (AMD EPYC).", "r²SCAN single point with band energies, 2 runs (12 atoms, 36 k-points): 14 s (bands at 38 k-points) and 25 s (bands at 94 k-points) on 16 vCPUs (Intel Xeon).", "r²SCAN+SOC single point with band energies (12 atoms, 36 k-points, with a search for the band edges over many further k-points): 1.7 min on 16 vCPUs (Intel Xeon).", "Together these used 42 vCPU-minutes."]}}